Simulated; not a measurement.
{"material": "amorphous Hf₀.₆La₀.₄O₁.₅₄N₀.₁₇ on 4H-SiC", "family": "amorphous insulators on GaN and silicon carbide", "design": {"channel": "4H-SiC", "host": "Hf", "guest": "La", "share": 0.4, "nitrogen": 0.1}, "what": "one periodic stack of amorphous Hf₀.₆La₀.₄O₁.₅₄N₀.₁₇ and 4H-SiC(0001), with two interfaces", "formula": "Hf20La13C120H24N7O61Si120", "method": "Quenched from the melt with the learned potential PET-MAD, and partly relaxed in r²SCAN with the channel's inner planes held. The barriers use this stack's line-up, HSE06 edges for the channel, and dielectric-dependent PBE0 edges for the vibrating glass. The channel is two mirrored halves, whose backs are capped with hydrogen and face each other across a gap.", "check_against_measurements": {"summary": "Barriers for holes were compared with 18 photoemission values from three groups, mostly of simple oxides on GaN. A change of insulator within one group's values was 0.63 eV off, against 1.03 eV for predicting no change, but among the metal oxides alone it was hardly better than predicting no change. Barriers for electrons failed the same check (1.6 eV off, no better than no change), and oxynitrides, the interface's own dipole and the other properties are unchecked.", "properties": {"barrier for holes": {"bar": "missed, with an error in a change of 0.63 eV, where 0.5 was allowed and predicting no change gives 1.03", "least_change_taken_as_resolved": "0.65 eV"}}, "failed": {"barrier for electrons": "an error in a change of 1.63 eV, against a bar of 0.50 and 1.60 for predicting no change"}}, "known_limit": "Against 12 measured cases on GaN and SiC, ten of this method's conduction edges were within about 0.8 eV, as often high as low. MgO's was about 3 eV too low, and that of an oxide of Al and Ti 1.5 eV too high. So a change in the barrier for electrons between insulators was no better than predicting none.", "caveats": ["By our own rule, a cell is partly crystallised if its cations' strongest Bragg peak is over half a perfect crystal's. Glassy ones have 0.15 to 0.4 of it, and some lie between.", "The hybrid's gaps of these glasses can miss those of real films by about 2 eV either way. Silica's is 9.9 eV against a measured 8.9 (Afanas'ev and Stesmans, 2000), and MgO's barriers on GaN are 2.3 eV for holes and 0.1 for electrons, against a measured 1.2 and 2.8 (Supardan and colleagues, 2019)."], "against_photoemission": "This very pair wasn't compared. In the check's HfO₂ on 4H-SiC, the insulator's conduction edge over the channel's valence edge is 0.23 eV above one group's measured value, and the barrier for holes is 0.57 eV above one group's measured value. Nitrogen moves the valence edge, and this design may miss by another amount.", "quench_ps": 13.8, "partly_crystallised": false, "strongest_bragg_peak_of_the_cations": 0.431, "barriers_ev": {"electrons": 0.045, "holes": 1.66}, "r2scan_gap_at_one_k_point_ev": 2.485, "largest_force_left_ev_angstrom": 0.088, "structure_from_learned_potential": {"lattice_angstrom": [[9.228, 5.328, 0.0], [-9.228, 5.328, 0.0], [0.0, 0.0, 44.948]], "sites_fractional": [["Si", 0.0002, 0.4969, 0.6076], ["Si", 0.1699, 0.8327, 0.6092], ["Si", 0.9982, 0.9985, 0.6099], ["Si", 0.1647, 0.3328, 0.6087], ["Si", 0.3333, 0.6614, 0.6104], ["Si", 0.3351, 0.1728, 0.6114], ["Si", 0.5097, 0.5052, 0.6107], ["Si", 0.6665, 0.8363, 0.6115], ["Si", 0.5028, 0.0049, 0.6112], ["Si", 0.6681, 0.3365, 0.6096], ["Si", 0.8363, 0.6663, 0.6091], ["Si", 0.8321, 0.1685, 0.6088], ["C", 0.169, 0.6659, 0.5954], ["C", 0.3349, 0.0037, 0.5971], ["C", 0.1653, 0.1656, 0.5964], ["C", 0.3361, 0.4973, 0.5964], ["C", 0.4992, 0.8341, 0.5971], ["C", 0.5011, 0.3357, 0.5961], ["C", 0.6714, 0.672, 0.5962], ["C", 0.8331, 0.0005, 0.5963], ["C", 0.6669, 0.1684, 0.5956], ["C", 0.8345, 0.5008, 0.5948], ["C", 0.0026, 0.8348, 0.5961], ["C", 1.0, 0.3316, 0.5945], ["Si", 0.1675, 0.6669, 0.5535], ["Si", 0.334, 0.001, 0.5543], ["Si", 0.1664, 0.1663, 0.5539], ["Si", 0.3341, 0.4995, 0.554], ["Si", 0.4998, 0.8336, 0.5545], ["Si", 0.4998, 0.3336, 0.554], ["Si", 0.6672, 0.6677, 0.554], ["Si", 0.833, 0.9997, 0.5539], ["Si", 0.6663, 0.1667, 0.5537], ["Si", 0.8331, 0.5001, 0.5533], ["Si", 0.0004, 0.8338, 0.5537], ["Si", 0.9999, 0.3328, 0.553], ["C", 0.1667, 0.5, 0.5398], ["C", 0.3333, 0.8333, 0.5398], ["C", 0.1667, 1.0, 0.5398], ["C", 0.3333, 0.3333, 0.5398], ["C", 0.5, 0.6667, 0.5398], ["C", 0.5, 0.1667, 0.5398], ["C", 0.6667, 0.5, 0.5398], ["C", 0.8333, 0.8333, 0.5398], ["C", 0.6667, 1.0, 0.5398], ["C", 0.8333, 0.3333, 0.5398], ["C", 0.0, 0.6667, 0.5398], ["C", 0.0, 0.1667, 0.5398], ["Si", 0.1667, 0.5, 0.4976], ["Si", 0.3333, 0.8333, 0.4976], ["Si", 0.1667, 1.0, 0.4976], ["Si", 0.3333, 0.3333, 0.4976], ["Si", 0.5, 0.6667, 0.4976], ["Si", 0.5, 0.1667, 0.4976], ["Si", 0.6667, 0.5, 0.4976], ["Si", 0.8333, 0.8333, 0.4976], ["Si", 0.6667, 1.0, 0.4976], ["Si", 0.8333, 0.3333, 0.4976], ["Si", 0.0, 0.6667, 0.4976], ["Si", 0.0, 0.1667, 0.4976], ["C", 0.1667, 0.6667, 0.4836], ["C", 0.3333, 0.0, 0.4836], ["C", 0.1667, 0.1667, 0.4836], ["C", 0.3333, 0.5, 0.4836], ["C", 0.5, 0.8333, 0.4836], ["C", 0.5, 0.3333, 0.4836], ["C", 0.6667, 0.6667, 0.4836], ["C", 0.8333, 0.0, 0.4836], ["C", 0.6667, 0.1667, 0.4836], ["C", 0.8333, 0.5, 0.4836], ["C", 0.0, 0.8333, 0.4836], ["C", 0.0, 0.3333, 0.4836], ["Si", 0.1667, 0.6667, 0.4416], ["Si", 0.3333, 0.0, 0.4416], ["Si", 0.1667, 0.1667, 0.4416], ["Si", 0.3333, 0.5, 0.4416], ["Si", 0.5, 0.8333, 0.4416], ["Si", 0.5, 0.3333, 0.4416], ["Si", 0.6667, 0.6667, 0.4416], ["Si", 0.8333, 0.0, 0.4416], ["Si", 0.6667, 0.1667, 0.4416], ["Si", 0.8333, 0.5, 0.4416], ["Si", 0.0, 0.8333, 0.4416], ["Si", 0.0, 0.3333, 0.4416], ["C", 1.0, 0.5, 0.4277], ["C", 0.1667, 0.8333, 0.4277], ["C", 0.0, 0.0, 0.4277], ["C", 0.1667, 0.3333, 0.4277], ["C", 0.3333, 0.6667, 0.4277], ["C", 0.3333, 0.1667, 0.4277], ["C", 0.5, 0.5, 0.4277], ["C", 0.6667, 0.8333, 0.4277], ["C", 0.5, 1.0, 0.4277], ["C", 0.6667, 0.3333, 0.4277], ["C", 0.8333, 0.6667, 0.4277], ["C", 0.8333, 0.1667, 0.4277], ["Si", 1.0, 0.5, 0.3856], ["Si", 0.1667, 0.8333, 0.3856], ["Si", 0.0, 0.0, 0.3856], ["Si", 0.1667, 0.3333, 0.3856], ["Si", 0.3333, 0.6667, 0.3856], ["Si", 0.3333, 0.1667, 0.3856], ["Si", 0.5, 0.5, 0.3856], ["Si", 0.6667, 0.8333, 0.3856], ["Si", 0.5, 1.0, 0.3856], ["Si", 0.6667, 0.3333, 0.3856], ["Si", 0.8333, 0.6667, 0.3856], ["Si", 0.8333, 0.1667, 0.3856], ["C", 0.1667, 0.6667, 0.3716], ["C", 0.3333, 0.0, 0.3716], ["C", 0.1667, 0.1667, 0.3716], ["C", 0.3333, 0.5, 0.3716], ["C", 0.5, 0.8333, 0.3716], ["C", 0.5, 0.3333, 0.3716], ["C", 0.6667, 0.6667, 0.3716], ["C", 0.8333, 0.0, 0.3716], ["C", 0.6667, 0.1667, 0.3716], ["C", 0.8333, 0.5, 0.3716], ["C", 0.0, 0.8333, 0.3716], ["C", 0.0, 0.3333, 0.3716], ["H", 0.1667, 0.6667, 0.3478], ["H", 0.3333, 0.0, 0.3478], ["H", 0.1667, 0.1667, 0.3478], ["H", 0.3333, 0.5, 0.3478], ["H", 0.5, 0.8333, 0.3478], ["H", 0.5, 0.3333, 0.3478], ["H", 0.6667, 0.6667, 0.3478], ["H", 0.8333, 0.0, 0.3478], ["H", 0.6667, 0.1667, 0.3478], ["H", 0.8333, 0.5, 0.3478], ["H", 0.0, 0.8333, 0.3478], ["H", 0.0, 0.3333, 0.3478], ["Si", 0.9967, 0.5022, 0.0015], ["Si", 0.1693, 0.8333, 0.0007], ["Si", 0.0024, 0.0019, 0.9977], ["Si", 0.1651, 0.3326, 0.0002], ["Si", 0.3246, 0.6576, 0.0006], ["Si", 0.3338, 0.1696, 0.0013], ["Si", 0.5019, 0.5065, 0.9998], ["Si", 0.6637, 0.8371, 0.0005], ["Si", 0.5043, 0.0116, 0.0008], ["Si", 0.6708, 0.3408, 0.0003], ["Si", 0.8328, 0.6736, 0.9981], ["Si", 0.8344, 0.1691, 0.0006], ["C", 0.1651, 0.6666, 0.0148], ["C", 0.3341, 0.0029, 0.0144], ["C", 0.166, 0.1676, 0.0139], ["C", 0.3325, 0.4978, 0.0144], ["C", 0.4939, 0.8345, 0.0128], ["C", 0.5013, 0.3376, 0.0133], ["C", 0.6664, 0.6713, 0.0142], ["C", 0.8348, 0.0014, 0.0132], ["C", 0.6703, 0.1731, 0.0149], ["C", 0.8333, 0.5069, 0.0141], ["C", 0.0025, 0.8362, 0.013], ["C", 0.0005, 0.3358, 0.0143], ["Si", 0.1663, 0.6667, 0.0565], ["Si", 0.3333, 0.0003, 0.0563], ["Si", 0.1661, 0.1665, 0.0559], ["Si", 0.3333, 0.4995, 0.0562], ["Si", 0.4987, 0.8333, 0.0556], ["Si", 0.5004, 0.3344, 0.0558], ["Si", 0.6669, 0.6675, 0.0559], ["Si", 0.834, 1.0, 0.0556], ["Si", 0.6675, 0.1679, 0.0564], ["Si", 0.8332, 0.5015, 0.056], ["Si", 0.0001, 0.8338, 0.0554], ["Si", 0.0, 0.3335, 0.0562], ["C", 0.1667, 0.5, 0.0699], ["C", 0.3333, 0.8333, 0.0699], ["C", 0.1667, 1.0, 0.0699], ["C", 0.3333, 0.3333, 0.0699], ["C", 0.5, 0.6667, 0.0699], ["C", 0.5, 0.1667, 0.0699], ["C", 0.6667, 0.5, 0.0699], ["C", 0.8333, 0.8333, 0.0699], ["C", 0.6667, 1.0, 0.0699], ["C", 0.8333, 0.3333, 0.0699], ["C", 0.0, 0.6667, 0.0699], ["C", 0.0, 0.1667, 0.0699], ["Si", 0.1667, 0.5, 0.112], ["Si", 0.3333, 0.8333, 0.112], ["Si", 0.1667, 1.0, 0.112], ["Si", 0.3333, 0.3333, 0.112], ["Si", 0.5, 0.6667, 0.112], ["Si", 0.5, 0.1667, 0.112], ["Si", 0.6667, 0.5, 0.112], ["Si", 0.8333, 0.8333, 0.112], ["Si", 0.6667, 1.0, 0.112], ["Si", 0.8333, 0.3333, 0.112], ["Si", 0.0, 0.6667, 0.112], ["Si", 0.0, 0.1667, 0.112], ["C", 0.1667, 0.6667, 0.1261], ["C", 0.3333, 0.0, 0.1261], ["C", 0.1667, 0.1667, 0.1261], ["C", 0.3333, 0.5, 0.1261], ["C", 0.5, 0.8333, 0.1261], ["C", 0.5, 0.3333, 0.1261], ["C", 0.6667, 0.6667, 0.1261], ["C", 0.8333, 0.0, 0.1261], ["C", 0.6667, 0.1667, 0.1261], ["C", 0.8333, 0.5, 0.1261], ["C", 0.0, 0.8333, 0.1261], ["C", 0.0, 0.3333, 0.1261], ["Si", 0.1667, 0.6667, 0.1681], ["Si", 0.3333, 0.0, 0.1681], ["Si", 0.1667, 0.1667, 0.1681], ["Si", 0.3333, 0.5, 0.1681], ["Si", 0.5, 0.8333, 0.1681], ["Si", 0.5, 0.3333, 0.1681], ["Si", 0.6667, 0.6667, 0.1681], ["Si", 0.8333, 0.0, 0.1681], ["Si", 0.6667, 0.1667, 0.1681], ["Si", 0.8333, 0.5, 0.1681], ["Si", 0.0, 0.8333, 0.1681], ["Si", 0.0, 0.3333, 0.1681], ["C", 1.0, 0.5, 0.1819], ["C", 0.1667, 0.8333, 0.1819], ["C", 0.0, 0.0, 0.1819], ["C", 0.1667, 0.3333, 0.1819], ["C", 0.3333, 0.6667, 0.1819], ["C", 0.3333, 0.1667, 0.1819], ["C", 0.5, 0.5, 0.1819], ["C", 0.6667, 0.8333, 0.1819], ["C", 0.5, 1.0, 0.1819], ["C", 0.6667, 0.3333, 0.1819], ["C", 0.8333, 0.6667, 0.1819], ["C", 0.8333, 0.1667, 0.1819], ["Si", 1.0, 0.5, 0.2241], ["Si", 0.1667, 0.8333, 0.2241], ["Si", 0.0, 0.0, 0.2241], ["Si", 0.1667, 0.3333, 0.2241], ["Si", 0.3333, 0.6667, 0.2241], ["Si", 0.3333, 0.1667, 0.2241], ["Si", 0.5, 0.5, 0.2241], ["Si", 0.6667, 0.8333, 0.2241], ["Si", 0.5, 1.0, 0.2241], ["Si", 0.6667, 0.3333, 0.2241], ["Si", 0.8333, 0.6667, 0.2241], ["Si", 0.8333, 0.1667, 0.2241], ["C", 0.1667, 0.6667, 0.2381], ["C", 0.3333, 0.0, 0.2381], ["C", 0.1667, 0.1667, 0.2381], ["C", 0.3333, 0.5, 0.2381], ["C", 0.5, 0.8333, 0.2381], ["C", 0.5, 0.3333, 0.2381], ["C", 0.6667, 0.6667, 0.2381], ["C", 0.8333, 0.0, 0.2381], ["C", 0.6667, 0.1667, 0.2381], ["C", 0.8333, 0.5, 0.2381], ["C", 0.0, 0.8333, 0.2381], ["C", 0.0, 0.3333, 0.2381], ["H", 0.1667, 0.6667, 0.2619], ["H", 0.3333, 0.0, 0.2619], ["H", 0.1667, 0.1667, 0.2619], ["H", 0.3333, 0.5, 0.2619], ["H", 0.5, 0.8333, 0.2619], ["H", 0.5, 0.3333, 0.2619], ["H", 0.6667, 0.6667, 0.2619], ["H", 0.8333, 0.0, 0.2619], ["H", 0.6667, 0.1667, 0.2619], ["H", 0.8333, 0.5, 0.2619], ["H", 0.0, 0.8333, 0.2619], ["H", 0.0, 0.3333, 0.2619], ["O", 0.1656, 0.8214, 0.646], ["N", 0.0212, 0.0127, 0.9594], ["O", 0.3306, 0.6413, 0.6465], ["Hf", 0.7982, 0.8232, 0.7747], ["La", 0.9303, 0.1016, 0.9233], ["O", 0.8712, 0.4855, 0.7013], ["O", 0.4502, 0.828, 0.7498], ["N", 0.8972, 0.3331, 0.9138], ["O", 0.7987, 0.8464, 0.9028], ["O", 0.8663, 0.1685, 0.703], ["N", 0.2712, 0.0874, 0.9011], ["O", 0.9968, 0.5046, 0.965], ["O", 0.7084, 0.6641, 0.8503], ["Hf", 0.6143, 0.4641, 0.8669], ["O", 0.0098, 0.2903, 0.763], ["O", 0.1593, 0.3313, 0.9633], ["O", 0.5938, 0.6743, 0.777], ["O", 0.9127, 0.7287, 0.7649], ["La", 0.4109, 0.8294, 0.9356], ["Hf", 0.993, 0.1654, 0.6704], ["O", 0.8027, 0.9127, 0.7358], ["La", 0.2047, 0.0003, 0.6823], ["La", 0.7548, 0.7543, 0.6834], ["O", 0.8359, 0.1732, 0.6456], ["O", 0.5133, 0.6779, 0.704], ["Hf", 0.1158, 0.4592, 0.936], ["N", 0.5824, 0.2562, 0.903], ["O", 0.4086, 0.4177, 0.8723], ["Hf", 0.2383, 0.4366, 0.8614], ["O", 0.9496, 0.8662, 0.8162], ["O", 0.0145, 0.5749, 0.7948], ["Hf", 0.8454, 0.3271, 0.8691], ["Hf", 0.6668, 0.6981, 0.9369], ["Hf", 0.186, 0.7148, 0.87], ["O", 0.1709, 0.3558, 0.9039], ["N", 0.3708, 0.4202, 0.7332], ["O", 0.3213, 0.6438, 0.8516], ["O", 0.0582, 0.4759, 0.8579], ["O", 0.8497, 0.0093, 0.8595], ["O", 0.5284, 0.2732, 0.8415], ["O", 0.6456, 0.5338, 0.9097], ["La", 0.396, 0.7838, 0.8063], ["O", 0.6472, 0.8384, 0.9641], ["O", 0.5095, 0.0161, 0.6477], ["Hf", 0.4469, 0.0169, 0.7496], ["O", 0.9978, 0.4879, 0.6435], ["O", 0.8507, 0.6672, 0.6458], ["O", 0.5137, 0.7174, 0.9075], ["Hf", 0.0004, 0.6339, 0.6702], ["O", 0.0223, 0.7683, 0.8798], ["Hf", 0.6311, 0.8879, 0.8806], ["La", 0.6225, 0.2857, 0.7931], ["O", 0.5343, 0.5221, 0.6469], ["O", 0.2144, 0.8245, 0.8313], ["O", 0.1688, 0.3343, 0.8229], ["La", 0.8874, 0.5748, 0.9236], ["O", 0.3318, 0.1634, 0.9644], ["O", 0.259, 0.5564, 0.7771], ["O", 0.2961, 0.6249, 0.9645], ["O", 0.3272, 0.185, 0.6477], ["La", 0.0328, 0.621, 0.7378], ["O", 0.5049, 0.5206, 0.9632], ["O", 0.8267, 0.0198, 0.7879], ["N", 0.8243, 0.6838, 0.9605], ["O", 0.8526, 0.2832, 0.8194], ["O", 0.9876, 0.7884, 0.6984], ["O", 0.1892, 0.8361, 0.9636], ["Hf", 0.7351, 0.0576, 0.8234], ["O", 0.1475, 0.3246, 0.6462], ["O", 0.4151, 0.0311, 0.7072], ["O", 0.671, 0.3434, 0.6454], ["Hf", 0.686, 0.2042, 0.9354], ["O", 0.2227, 0.8664, 0.7683], ["La", 0.4241, 0.819, 0.6804], ["Hf", 0.0634, 0.4124, 0.7996], ["O", 0.1384, 0.1724, 0.7018], ["O", 0.6813, 0.3483, 0.9638], ["Hf", 0.447, 0.1104, 0.8749], ["Hf", 0.4374, 0.6226, 0.747], ["La", 0.3559, 0.4294, 0.6794], ["O", 0.1679, 0.6421, 0.9126], ["O", 0.8321, 0.1714, 0.9643], ["Hf", 0.825, 0.1188, 0.7461], ["O", 0.6686, 0.8438, 0.6481], ["O", 0.9904, 0.9988, 0.6482], ["O", 0.814, 0.4871, 0.8679], ["O", 0.6681, 0.0175, 0.916], ["Hf", 0.8898, 0.8332, 0.8607], ["La", 0.3934, 0.3395, 0.9243], ["Hf", 0.0708, 0.7849, 0.7987], ["O", 0.3942, 0.8918, 0.8824], ["Hf", 0.1822, 0.9953, 0.9407], ["O", 0.6682, 0.1132, 0.8624], ["La", 0.6909, 0.2346, 0.6839], ["La", 0.224, 0.2318, 0.7551], ["N", 0.6677, 0.1677, 0.7481], ["O", 0.178, 0.6832, 0.6981], ["O", 0.5188, 0.0405, 0.9645], ["O", 0.5564, 0.0442, 0.8022], ["O", 0.594, 0.8518, 0.836], ["O", 0.4089, 0.1737, 0.769]]}, "structure_after_r2scan": {"lattice_angstrom": [[9.228, 5.328, 0.0], [-9.228, 5.328, 0.0], [0.0, 0.0, 44.948]], "sites_fractional": [["Si", 0.9997, 0.4961, 0.6073], ["Si", 0.1686, 0.8307, 0.6092], ["Si", 0.9979, 0.9974, 0.6094], ["Si", 0.1634, 0.3314, 0.6084], ["Si", 0.3322, 0.6603, 0.6101], ["Si", 0.3344, 0.171, 0.6113], ["Si", 0.5087, 0.5033, 0.6103], ["Si", 0.6663, 0.8347, 0.6112], ["Si", 0.5019, 0.0023, 0.6112], ["Si", 0.6674, 0.3344, 0.6097], ["Si", 0.8353, 0.6643, 0.6088], ["Si", 0.8317, 0.1676, 0.6084], ["C", 0.1683, 0.665, 0.5952], ["C", 0.3342, 0.0019, 0.5972], ["C", 0.1651, 0.1647, 0.5962], ["C", 0.3353, 0.4961, 0.5963], ["C", 0.4988, 0.8325, 0.597], ["C", 0.5007, 0.334, 0.596], ["C", 0.6706, 0.6703, 0.5961], ["C", 0.8328, 0.9996, 0.5961], ["C", 0.6659, 0.1666, 0.5956], ["C", 0.8336, 0.499, 0.5947], ["C", 0.0018, 0.8333, 0.596], ["C", 0.9995, 0.331, 0.5942], ["Si", 0.1674, 0.6667, 0.5535], ["Si", 0.3338, 0.0006, 0.5544], ["Si", 0.1664, 0.1662, 0.5539], ["Si", 0.3338, 0.4991, 0.5539], ["Si", 0.4998, 0.8333, 0.5544], ["Si", 0.4998, 0.3333, 0.5541], ["Si", 0.6672, 0.6674, 0.5539], ["Si", 0.8329, 0.9995, 0.5538], ["Si", 0.6661, 0.1664, 0.5538], ["Si", 0.8329, 0.4996, 0.5533], ["Si", 0.0003, 0.8335, 0.5537], ["Si", 0.9998, 0.3327, 0.5529], ["C", 0.1667, 0.5, 0.5398], ["C", 0.3333, 0.8333, 0.5398], ["C", 0.1667, 1.0, 0.5398], ["C", 0.3333, 0.3333, 0.5398], ["C", 0.5, 0.6667, 0.5398], ["C", 0.5, 0.1667, 0.5398], ["C", 0.6667, 0.5, 0.5398], ["C", 0.8333, 0.8333, 0.5398], ["C", 0.6667, 1.0, 0.5398], ["C", 0.8333, 0.3333, 0.5398], ["C", 0.0, 0.6667, 0.5398], ["C", 0.0, 0.1667, 0.5398], ["Si", 0.1667, 0.5, 0.4976], ["Si", 0.3333, 0.8333, 0.4976], ["Si", 0.1667, 1.0, 0.4976], ["Si", 0.3333, 0.3333, 0.4976], ["Si", 0.5, 0.6667, 0.4976], ["Si", 0.5, 0.1667, 0.4976], ["Si", 0.6667, 0.5, 0.4976], ["Si", 0.8333, 0.8333, 0.4976], ["Si", 0.6667, 1.0, 0.4976], ["Si", 0.8333, 0.3333, 0.4976], ["Si", 0.0, 0.6667, 0.4976], ["Si", 0.0, 0.1667, 0.4976], ["C", 0.1667, 0.6667, 0.4836], ["C", 0.3333, 0.0, 0.4836], ["C", 0.1667, 0.1667, 0.4836], ["C", 0.3333, 0.5, 0.4836], ["C", 0.5, 0.8333, 0.4836], ["C", 0.5, 0.3333, 0.4836], ["C", 0.6667, 0.6667, 0.4836], ["C", 0.8333, 0.0, 0.4836], ["C", 0.6667, 0.1667, 0.4836], ["C", 0.8333, 0.5, 0.4836], ["C", 0.0, 0.8333, 0.4836], ["C", 0.0, 0.3333, 0.4836], ["Si", 0.1667, 0.6667, 0.4416], ["Si", 0.3333, 0.0, 0.4416], ["Si", 0.1667, 0.1667, 0.4416], ["Si", 0.3333, 0.5, 0.4416], ["Si", 0.5, 0.8333, 0.4416], ["Si", 0.5, 0.3333, 0.4416], ["Si", 0.6667, 0.6667, 0.4416], ["Si", 0.8333, 0.0, 0.4416], ["Si", 0.6667, 0.1667, 0.4416], ["Si", 0.8333, 0.5, 0.4416], ["Si", 0.0, 0.8333, 0.4416], ["Si", 0.0, 0.3333, 0.4416], ["C", 1.0, 0.5, 0.4277], ["C", 0.1667, 0.8333, 0.4277], ["C", 0.0, 0.0, 0.4277], ["C", 0.1667, 0.3333, 0.4277], ["C", 0.3333, 0.6667, 0.4277], ["C", 0.3333, 0.1667, 0.4277], ["C", 0.5, 0.5, 0.4277], ["C", 0.6667, 0.8333, 0.4277], ["C", 0.5, 1.0, 0.4277], ["C", 0.6667, 0.3333, 0.4277], ["C", 0.8333, 0.6667, 0.4277], ["C", 0.8333, 0.1667, 0.4277], ["Si", 1.0, 0.5, 0.3856], ["Si", 0.1667, 0.8333, 0.3856], ["Si", 0.0, 0.0, 0.3856], ["Si", 0.1667, 0.3333, 0.3856], ["Si", 0.3333, 0.6667, 0.3856], ["Si", 0.3333, 0.1667, 0.3856], ["Si", 0.5, 0.5, 0.3856], ["Si", 0.6667, 0.8333, 0.3856], ["Si", 0.5, 1.0, 0.3856], ["Si", 0.6667, 0.3333, 0.3856], ["Si", 0.8333, 0.6667, 0.3856], ["Si", 0.8333, 0.1667, 0.3856], ["C", 0.1667, 0.6667, 0.3716], ["C", 0.3333, 0.0, 0.3716], ["C", 0.1667, 0.1667, 0.3716], ["C", 0.3333, 0.5, 0.3716], ["C", 0.5, 0.8333, 0.3716], ["C", 0.5, 0.3333, 0.3716], ["C", 0.6667, 0.6667, 0.3716], ["C", 0.8333, 0.0, 0.3716], ["C", 0.6667, 0.1667, 0.3716], ["C", 0.8333, 0.5, 0.3716], ["C", 0.0, 0.8333, 0.3716], ["C", 0.0, 0.3333, 0.3716], ["H", 0.1667, 0.6667, 0.3478], ["H", 0.3333, 0.0, 0.3478], ["H", 0.1667, 0.1667, 0.3478], ["H", 0.3333, 0.5, 0.3478], ["H", 0.5, 0.8333, 0.3478], ["H", 0.5, 0.3333, 0.3478], ["H", 0.6667, 0.6667, 0.3478], ["H", 0.8333, 0.0, 0.3478], ["H", 0.6667, 0.1667, 0.3478], ["H", 0.8333, 0.5, 0.3478], ["H", 0.0, 0.8333, 0.3478], ["H", 0.0, 0.3333, 0.3478], ["Si", 0.996, 0.4994, 0.0012], ["Si", 0.1691, 0.8309, 0.0008], ["Si", 0.0015, 0.0001, 0.9977], ["Si", 0.165, 0.3307, 0.0003], ["Si", 0.3237, 0.6553, 0.0006], ["Si", 0.3329, 0.1669, 0.0013], ["Si", 0.5007, 0.5037, 0.9997], ["Si", 0.663, 0.8348, 0.0002], ["Si", 0.5027, 0.0082, 0.0007], ["Si", 0.6698, 0.3381, 0.0001], ["Si", 0.8328, 0.6708, 0.9976], ["Si", 0.833, 0.1664, 0.0005], ["C", 0.1641, 0.6641, 0.0147], ["C", 0.3335, 0.0008, 0.0145], ["C", 0.1656, 0.1659, 0.0139], ["C", 0.3323, 0.4962, 0.0144], ["C", 0.4935, 0.8322, 0.0126], ["C", 0.5006, 0.3353, 0.0131], ["C", 0.6661, 0.6692, 0.0138], ["C", 0.8335, 0.9993, 0.0132], ["C", 0.6689, 0.1705, 0.0147], ["C", 0.8326, 0.504, 0.0139], ["C", 0.0019, 0.834, 0.0128], ["C", 0.9997, 0.3333, 0.0141], ["Si", 0.166, 0.6662, 0.0564], ["Si", 0.3332, 0.0, 0.0563], ["Si", 0.166, 0.1662, 0.0559], ["Si", 0.3332, 0.4991, 0.0562], ["Si", 0.4983, 0.8328, 0.0556], ["Si", 0.5002, 0.334, 0.0557], ["Si", 0.6669, 0.6671, 0.0557], ["Si", 0.8338, 0.9996, 0.0555], ["Si", 0.6672, 0.1675, 0.0562], ["Si", 0.8331, 0.5011, 0.0558], ["Si", 0.9999, 0.8333, 0.0553], ["Si", 0.9998, 0.3331, 0.0561], ["C", 0.1667, 0.5, 0.0699], ["C", 0.3333, 0.8333, 0.0699], ["C", 0.1667, 1.0, 0.0699], ["C", 0.3333, 0.3333, 0.0699], ["C", 0.5, 0.6667, 0.0699], ["C", 0.5, 0.1667, 0.0699], ["C", 0.6667, 0.5, 0.0699], ["C", 0.8333, 0.8333, 0.0699], ["C", 0.6667, 1.0, 0.0699], ["C", 0.8333, 0.3333, 0.0699], ["C", 0.0, 0.6667, 0.0699], ["C", 0.0, 0.1667, 0.0699], ["Si", 0.1667, 0.5, 0.112], ["Si", 0.3333, 0.8333, 0.112], ["Si", 0.1667, 1.0, 0.112], ["Si", 0.3333, 0.3333, 0.112], ["Si", 0.5, 0.6667, 0.112], ["Si", 0.5, 0.1667, 0.112], ["Si", 0.6667, 0.5, 0.112], ["Si", 0.8333, 0.8333, 0.112], ["Si", 0.6667, 1.0, 0.112], ["Si", 0.8333, 0.3333, 0.112], ["Si", 0.0, 0.6667, 0.112], ["Si", 0.0, 0.1667, 0.112], ["C", 0.1667, 0.6667, 0.1261], ["C", 0.3333, 0.0, 0.1261], ["C", 0.1667, 0.1667, 0.1261], ["C", 0.3333, 0.5, 0.1261], ["C", 0.5, 0.8333, 0.1261], ["C", 0.5, 0.3333, 0.1261], ["C", 0.6667, 0.6667, 0.1261], ["C", 0.8333, 0.0, 0.1261], ["C", 0.6667, 0.1667, 0.1261], ["C", 0.8333, 0.5, 0.1261], ["C", 0.0, 0.8333, 0.1261], ["C", 0.0, 0.3333, 0.1261], ["Si", 0.1667, 0.6667, 0.1681], ["Si", 0.3333, 0.0, 0.1681], ["Si", 0.1667, 0.1667, 0.1681], ["Si", 0.3333, 0.5, 0.1681], ["Si", 0.5, 0.8333, 0.1681], ["Si", 0.5, 0.3333, 0.1681], ["Si", 0.6667, 0.6667, 0.1681], ["Si", 0.8333, 0.0, 0.1681], ["Si", 0.6667, 0.1667, 0.1681], ["Si", 0.8333, 0.5, 0.1681], ["Si", 0.0, 0.8333, 0.1681], ["Si", 0.0, 0.3333, 0.1681], ["C", 1.0, 0.5, 0.1819], ["C", 0.1667, 0.8333, 0.1819], ["C", 0.0, 0.0, 0.1819], ["C", 0.1667, 0.3333, 0.1819], ["C", 0.3333, 0.6667, 0.1819], ["C", 0.3333, 0.1667, 0.1819], ["C", 0.5, 0.5, 0.1819], ["C", 0.6667, 0.8333, 0.1819], ["C", 0.5, 1.0, 0.1819], ["C", 0.6667, 0.3333, 0.1819], ["C", 0.8333, 0.6667, 0.1819], ["C", 0.8333, 0.1667, 0.1819], ["Si", 1.0, 0.5, 0.2241], ["Si", 0.1667, 0.8333, 0.2241], ["Si", 0.0, 0.0, 0.2241], ["Si", 0.1667, 0.3333, 0.2241], ["Si", 0.3333, 0.6667, 0.2241], ["Si", 0.3333, 0.1667, 0.2241], ["Si", 0.5, 0.5, 0.2241], ["Si", 0.6667, 0.8333, 0.2241], ["Si", 0.5, 1.0, 0.2241], ["Si", 0.6667, 0.3333, 0.2241], ["Si", 0.8333, 0.6667, 0.2241], ["Si", 0.8333, 0.1667, 0.2241], ["C", 0.1667, 0.6667, 0.2381], ["C", 0.3333, 0.0, 0.2381], ["C", 0.1667, 0.1667, 0.2381], ["C", 0.3333, 0.5, 0.2381], ["C", 0.5, 0.8333, 0.2381], ["C", 0.5, 0.3333, 0.2381], ["C", 0.6667, 0.6667, 0.2381], ["C", 0.8333, 0.0, 0.2381], ["C", 0.6667, 0.1667, 0.2381], ["C", 0.8333, 0.5, 0.2381], ["C", 0.0, 0.8333, 0.2381], ["C", 0.0, 0.3333, 0.2381], ["H", 0.1667, 0.6667, 0.2619], ["H", 0.3333, 0.0, 0.2619], ["H", 0.1667, 0.1667, 0.2619], ["H", 0.3333, 0.5, 0.2619], ["H", 0.5, 0.8333, 0.2619], ["H", 0.5, 0.3333, 0.2619], ["H", 0.6667, 0.6667, 0.2619], ["H", 0.8333, 0.0, 0.2619], ["H", 0.6667, 0.1667, 0.2619], ["H", 0.8333, 0.5, 0.2619], ["H", 0.0, 0.8333, 0.2619], ["H", 0.0, 0.3333, 0.2619], ["O", 0.1632, 0.8174, 0.6461], ["N", 0.0174, 0.0088, 0.9593], ["O", 0.3281, 0.6397, 0.6461], ["Hf", 0.7969, 0.812, 0.7746], ["La", 0.9256, 0.0949, 0.9236], ["O", 0.8653, 0.4764, 0.7009], ["O", 0.4418, 0.8132, 0.7486], ["N", 0.8931, 0.3242, 0.9134], ["O", 0.7946, 0.8384, 0.9018], ["O", 0.856, 0.1503, 0.7023], ["N", 0.2626, 0.0771, 0.9014], ["O", 0.9945, 0.498, 0.9646], ["O", 0.7094, 0.6534, 0.8492], ["Hf", 0.6113, 0.4552, 0.8667], ["O", 0.9977, 0.2828, 0.7623], ["O", 0.1605, 0.3283, 0.9633], ["O", 0.5914, 0.6664, 0.7768], ["O", 0.9052, 0.7093, 0.7654], ["La", 0.4082, 0.8224, 0.9352], ["Hf", 0.9892, 0.1596, 0.6697], ["O", 0.7998, 0.8978, 0.7354], ["La", 0.1993, 0.9958, 0.6821], ["La", 0.747, 0.7435, 0.6829], ["O", 0.8362, 0.172, 0.6451], ["O", 0.5052, 0.666, 0.7035], ["Hf", 0.1151, 0.4535, 0.9364], ["N", 0.5745, 0.2455, 0.9029], ["O", 0.4041, 0.4053, 0.8716], ["Hf", 0.2329, 0.4224, 0.8611], ["O", 0.9488, 0.8588, 0.8155], ["O", 0.018, 0.5654, 0.7946], ["Hf", 0.8401, 0.3133, 0.8687], ["Hf", 0.6648, 0.6907, 0.9371], ["Hf", 0.1828, 0.7034, 0.8695], ["O", 0.1666, 0.3472, 0.9037], ["N", 0.3792, 0.4098, 0.7326], ["O", 0.3154, 0.6292, 0.8514], ["O", 0.0515, 0.4602, 0.8565], ["O", 0.8444, 0.0003, 0.8581], ["O", 0.5237, 0.2627, 0.8412], ["O", 0.6421, 0.5272, 0.9092], ["La", 0.3889, 0.7663, 0.8056], ["O", 0.6476, 0.8335, 0.9637], ["O", 0.5082, 0.0098, 0.6477], ["Hf", 0.4392, 0.0034, 0.7496], ["O", 0.9985, 0.4877, 0.6432], ["O", 0.8485, 0.663, 0.6455], ["O", 0.5104, 0.709, 0.9074], ["Hf", 0.9962, 0.6283, 0.6704], ["O", 0.0166, 0.7552, 0.8783], ["Hf", 0.6291, 0.8788, 0.8803], ["La", 0.6169, 0.2734, 0.7925], ["O", 0.5319, 0.5187, 0.6466], ["O", 0.2128, 0.8114, 0.8305], ["O", 0.165, 0.321, 0.8224], ["La", 0.884, 0.5645, 0.9233], ["O", 0.3284, 0.1572, 0.9642], ["O", 0.2563, 0.5371, 0.7757], ["O", 0.2939, 0.621, 0.9644], ["O", 0.3263, 0.182, 0.6477], ["La", 0.0272, 0.603, 0.738], ["O", 0.5032, 0.5158, 0.963], ["O", 0.8202, 0.0075, 0.7874], ["N", 0.8253, 0.6786, 0.9597], ["O", 0.8453, 0.2692, 0.8185], ["O", 0.9837, 0.7839, 0.6979], ["O", 0.1905, 0.8328, 0.9637], ["Hf", 0.7259, 0.0436, 0.8227], ["O", 0.1447, 0.3206, 0.6459], ["O", 0.4086, 0.021, 0.7072], ["O", 0.6694, 0.3389, 0.6456], ["Hf", 0.6797, 0.1954, 0.9357], ["O", 0.2171, 0.8538, 0.7678], ["La", 0.4182, 0.8109, 0.6806], ["Hf", 0.056, 0.3974, 0.8], ["O", 0.1365, 0.1718, 0.7011], ["O", 0.6796, 0.343, 0.9635], ["Hf", 0.4389, 0.1001, 0.8749], ["Hf", 0.4362, 0.6112, 0.7468], ["La", 0.3522, 0.4211, 0.6785], ["O", 0.1629, 0.6331, 0.9121], ["O", 0.8287, 0.166, 0.9642], ["Hf", 0.8185, 0.1053, 0.7456], ["O", 0.6691, 0.8404, 0.6479], ["O", 0.9913, 0.9976, 0.6476], ["O", 0.8084, 0.4728, 0.8684], ["O", 0.6623, 0.0098, 0.9153], ["Hf", 0.8883, 0.8255, 0.8599], ["La", 0.3901, 0.3328, 0.9242], ["Hf", 0.0675, 0.7737, 0.7984], ["O", 0.3859, 0.8819, 0.8825], ["Hf", 0.1772, 0.988, 0.9413], ["O", 0.6611, 0.101, 0.8615], ["La", 0.6848, 0.2232, 0.6833], ["La", 0.2224, 0.2296, 0.7554], ["N", 0.6619, 0.1544, 0.7472], ["O", 0.1719, 0.672, 0.6981], ["O", 0.5153, 0.0332, 0.9642], ["O", 0.5467, 0.0264, 0.8009], ["O", 0.5862, 0.8386, 0.8357], ["O", 0.403, 0.1618, 0.7683]]}, "definitions": "The barrier for holes is the channel's valence edge less the insulator's, and that for electrons is the insulator's conduction edge less the channel's. By our own rule, the glass's valence edge passes over one filled level for every 20 anions, which in oxides usually puts it 0.2 to 0.7 eV under the highest, and with nitrogen can put it further. Its conduction edge passes over up to as many empty levels that are spread over fewer than ten atoms.", "run_times": ["r²SCAN and HSE06 on the channel's crystal (8 atoms): 8 s on 16 vCPUs (Intel Xeon).", "melt, quench and vibrations of the glass with PET-MAD, 6 runs (95 atoms): 2,082 to 2,188 s each on 4 vCPUs (AMD EPYC).", "r²SCAN relaxation of the glass in the DFT code, 6 runs (95 atoms): 188 to 1,425 s each on 16 vCPUs (AMD EPYC, Intel Xeon).", "levels of the glass in the DFT code, once with HSE06 and twice with dielectric-dependent PBE0, 6 runs (95 atoms): 432 to 1,003 s each on 16 vCPUs (AMD EPYC, Intel Xeon).", "melt and quench of the insulator on the channel with PET-MAD, 10 runs (269 atoms): 1,125 to 1,647 s each on 16 vCPUs (AMD EPYC).", "r²SCAN relaxation of the stack in the DFT code, 10 runs (365 atoms): 278 to 501 s each on 16 vCPUs (Intel Xeon)."]}